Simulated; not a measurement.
{"formula": "ZnMnCr2O6", "space_group": "R3", "property": "magnetic ordering temperature, exchange couplings and magnons", "method": {"name": "r²SCAN+U (U = 1.7 eV on Mn and 1 eV on Cr) fit to collinear orders' energies, with a classical Monte Carlo", "program": "The DFT code and UppASD 6.0.2", "known_error": "On oxides and fluorides with a U it was mostly too low, and came within a quarter of the measured ordering temperature for 7 of 9 in our first test but only 1 of 11 in a second, where it gave 0.1 to 2 times the measured one, and it was far too high for a ferromagnetic iodide."}, "notes": ["The couplings are from the energies of collinear orders, with the relaxed crystal held. 23 runs were made, in cells of up to 20 atoms. The k-meshes have 49 to 98 points.", "The Curie–Weiss temperature is much rougher than an ordering temperature, and can have the wrong sign where couplings compete.", "A coupling's neighbours are the number of such pairs that an atom of its first site has, on average.", "With the same couplings, quantum spins S would have mean-field and Curie–Weiss temperatures (S + 1)/S times as large as these classical ones.", "With a U the couplings and magnons may still be too strong. Classical spins order too low, which can hide that in the temperature.", "An element's sites are numbered as they come in the structure.", "The remaining notes are on the crystal's structure and ground state.", "In our tests on oxides, the gap in r²SCAN with a U missed measured ones by 0.5 eV on average, and was about as often too wide as too narrow.", "r²SCAN+U can choose the wrong magnetic order, or give one to a crystal that really has none."], "caution": "Some of these results are doubtful; see the notes after them.", "values": {"curie_temperature_K": 112, "mean_field_temperature_K": 151, "curie_weiss_temperature_K": 149, "model_keeps_the_order": true, "magnon_bandwidth_meV": 46, "spin_wave_stiffness_meV_Å2": 48, "exchange_stiffness_pJ_per_m": 1.8, "mean_spins_with_what_they_induce_μB": {"Mn": 3.0, "Cr1": 3.0, "Cr2": 3.0}, "chief_couplings": [{"pair": "Mn–Cr1", "distance_Å": 2.68, "neighbours": 1, "J_meV": 6.64}, {"pair": "Mn–Cr1", "distance_Å": 3.42, "neighbours": 3, "J_meV": 6.55}, {"pair": "Mn–Cr1", "distance_Å": 5.67, "neighbours": 3, "J_meV": 0.34}, {"pair": "Mn–Cr2", "distance_Å": 2.9, "neighbours": 3, "J_meV": 4.11}, {"pair": "Mn–Cr2", "distance_Å": 4.19, "neighbours": 1, "J_meV": -1.0}, {"pair": "Mn–Cr2", "distance_Å": 5.62, "neighbours": 3, "J_meV": 0.44}, {"pair": "Cr1–Cr2", "distance_Å": 3.6, "neighbours": 3, "J_meV": 4.18}, {"pair": "Cr1–Cr2", "distance_Å": 3.73, "neighbours": 3, "J_meV": 1.19}, {"pair": "Cr2–Cr2", "distance_Å": 5.0, "neighbours": 6, "J_meV": 0.62}]}, "structure": {"cell": {"a": 4.999, "c": 13.525}, "sites": [["Zn", "3a", 0, 0, 0], ["Mn", "3a", 0, 0, 0.4803], ["Cr", "3a", 0, 0, 0.2822], ["Cr", "3a", 0, 0, 0.7903], ["O", "9b", 0.0161, 0.2998, 0.3861], ["O", "9b", 0.0205, 0.674, 0.5468]], "relaxed_in": "r²SCAN+U (U = 1.7 eV on Mn and 1 eV on Cr)", "starting_structure": "a calculated one from the Alexandria database"}, "ground_state": {"method": "r²SCAN+U", "program": "dft", "energy_above_hull_meV_per_atom": 48, "magnetic_order": "ferromagnetic"}, "notes_on_the_results": {"notes": ["They are fitted to E = −Σ J e·e over pairs of unit vectors, so a positive J favours parallel spins. There are 16 couplings, out to 6.1 Å, which take in those of longer bonds. Of the couplings, 7 are too small to tell from none, and taken as none. The fit has no separate term for one bond within that reach, at 5.67 Å, so its coupling is either missing or taken in by others. The fit misses the energies by 0.36 meV per spin, where those energies span 29 meV per spin. With only 7 of the couplings it misses by 0.59, so the others may be standing in for something else, and the results are rough.", "All of one atom's couplings add up to: Mn +40.0, Cr1 +43.4, Cr2 +32.5 meV.", "In the model this order is stable against every small turn, so no spiral, canting or other order lies lower.", "The magnons are from linear spin-wave theory without anisotropy. Their stiffness is the geometric mean of three principal values that run from 37 to 54 meV Å²."]}, "run_times": {"this_property": ["r²SCAN+U single point, 12 runs (spin-polarised): from 10 s (10 atoms, 98 k-points) to 21 s (20 atoms, 49 k-points) on 4 vCPUs (AMD EPYC), summing to 3.3 min.", "r²SCAN+U single point, 11 runs (20 atoms, 60 k-points, spin-polarised): 12 to 20 s each on 16 vCPUs (AMD EPYC), summing to 2.9 min.", "UppASD, classical Heisenberg Monte Carlo temperature scan with the model's ground state and spin waves (3 spins and 23 couplings per cell, supercells of some thousands of spins): 26 s on 16 vCPUs (AMD EPYC).", "Together these used 67 vCPU-minutes."]}}